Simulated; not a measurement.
{"formula": "ZrMoC2", "space_group": "R-3m", "property": "orbital make-up of the electronic states", "method": {"name": "r²SCAN, with Löwdin's projections of the states", "program": "our DFT code", "known_error": "In our tests on 61 crystals, our DFT code and VASP agreed within 0.05 eV on a centre and 1 point on a share nine times in ten, but another choice of orbitals often changes a share by 10 to 60% of itself, and typically moves a centre by 0.1 eV, or by 0.3 for an early metal's d and 0.7 for a metal's p."}, "notes": ["Our DFT code projects the states on free atoms' orbitals, made orthogonal by Löwdin's method, and our own script averages over energy, so counts and shares are approximate.", "A shell's centre is the mean energy of the middle 80% of its filled states, over all its element's atoms, and its marks are the means around their 10% and 90% points. Its count includes its share of the bonds, so a formally empty shell has one too.", "Energies are from the Fermi level, and states are counted down to −17 eV. A shell may have gaps between its marks, so its centre is a mean and needn't be a level. Weight in a distant band can pull a mark far out, and the centre too.", "Densities of states are of both spins, and are converged to about 5%, except beside narrow peaks and in dips. Those at the Fermi level are averaged over about 0.1 eV, so beside a steep edge they take in its tail.", "The rest of the states lies in shells that aren't named, such as most elements' outer s, or in no orbital, as between the atoms. Most metals' empty p shells aren't projected on, so their neighbours' counts and shares take in part of that weight."], "values": {"filled_shells": {"Zr 4d": {"electrons_per_atom": 2.8, "centre_eV": null, "lower_mark_eV": null, "upper_mark_eV": -1.7}, "Mo 4d": {"electrons_per_atom": 4.8, "centre_eV": null, "lower_mark_eV": null, "upper_mark_eV": -0.7}, "C 2p": {"electrons_per_atom": 3.3, "centre_eV": -4.18, "lower_mark_eV": -6.0, "upper_mark_eV": -1.6}}, "states_at_the_fermi_level_per_eV_per_atom": 0.31, "mean_states_per_eV_per_atom_in_ranges_from_the_fermi_level": {"−1.5 to 0 eV": 0.32, "−0.3 to 0 eV": 0.29, "0 to 0.3 eV": 0.31, "0 to 1.5 eV": 0.55}, "shares_at_the_fermi_level_percent": {"Mo 4d": 50, "C 2p": 30, "Zr 4d": 15, "the rest": 4}, "states_at_the_fermi_level_per_eV_per_atom_of_its_element": {"Zr 4d": 0.19, "Mo 4d": 0.63, "C 2p": 0.19}}, "structure": {"cell": {"a": 3.189, "c": 15.683}, "sites": [["Zr", "3a", 0, 0, 0], ["Mo", "3b", 0, 0, 0.5], ["C", "6c", 0, 0, 0.2449]], "relaxed_in": "r²SCAN", "starting_structure": "a calculated one from the Materials Project"}, "ground_state": {"method": "r²SCAN", "program": "our DFT code", "energy_above_hull_meV_per_atom": 103, "magnetic_order": "none"}, "notes_on_the_results": {"notes": ["Part of Zr 4d lies far down, among the s bands, which pull its lower mark down to −10.7 eV, and can pull its centre too, which comes out at −4.54 eV, so neither is given as a value.", "Part of Mo 4d lies far down, among the s bands, which pull its lower mark down to −9.1 eV, and can pull its centre too, which comes out at −4.13 eV, so neither is given as a value.", "Within 1.5 eV of the Fermi level the density of states, per eV and atom and averaged over about 0.1 eV, is highest (0.94) at +1.00 eV. Within 1.5 eV of the Fermi level it is lowest (0.18) at the lower end of that range.", "The remaining notes are on the crystal's structure and ground state.", "The crystal lies 103 meV per atom above another structure of this formula, one from our own calculations in space group P6_3/mmc."]}, "run_times": {"this_property": ["Our DFT code, r²SCAN single point with density of states (4 atoms, 13×13×13 k-mesh, 24×24×24 k-mesh for the density of states): 11 s on 16 vCPUs (AMD EPYC)."]}}